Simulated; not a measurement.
{"formula": "BaLaCuO2(BO3)", "space_group": "P4bm", "property": "band gap", "method": {"name": "HSE06, without phonons or spin–orbit coupling", "program": "dft", "known_error": "In our tests on nine magnetic oxides of copper, HSE06's gap was always wider than the measured one, by 1.4 eV on average."}, "notes": ["Excitations within a partly filled d shell can absorb light far below this gap.", "The remaining notes are on the crystal's structure and ground state.", "r²SCAN can choose the wrong magnetic order, or give one to a crystal that really has none."], "values": {"band_gap_eV": 2.79, "gap_type": "indirect", "valence_top_at": "X", "conduction_bottom_at": "M", "least_direct_gap_eV": 3.53, "least_direct_gap_at": "A", "sizes_of_the_largest_moments_within_atomic_spheres_μB": {"Cu": 0.68}}, "structure": {"cell": {"a": 5.564, "c": 7.543}, "sites": [["Ba", "2a", 0, 0, 0], ["La", "2a", 0, 0, 0.495], ["Cu", "2b", 0.5, 0, 0.2656], ["B", "2b", 0.5, 0, 0.7664], ["O", "2b", 0.5, 0, 0.9501], ["O", "4c", 0.1541, 0.6541, 0.6789], ["O", "4c", 0.2518, 0.7518, 0.2838]], "relaxed_in": "r²SCAN", "starting_structure": "a measured one from the Crystallography Open Database"}, "ground_state": {"method": "r²SCAN", "program": "dft", "energy_above_hull_meV_per_atom": 0, "band_gap_eV": 0.54, "magnetic_order": "antiferromagnetic"}, "run_times": {"this_property": ["HSE06 single point with band energies (18 atoms, 32 k-points, bands at 1 k-point, spin-polarised): 2.7 min on 16 vCPUs (AMD EPYC)."]}}